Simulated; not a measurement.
{"series": "A film of tetragonal (P4mm) BaTiO₃ (001), 17 cation planes thick, at the polar bulk's lattice, between Co-ended CoAl(001) electrodes", "what_changes": "the film's endings", "about": "These values are gathered from the members' own records, and the series may have further members that aren't given here. A pair of members is compared in the methods that have both. The methods disagree on it if two put it in opposite orders, each by more than any stated margin, and it's otherwise too close to tell if one is within that margin. Signs are counted likewise. A percentage is null where the mean size is within the margin. Agreement between methods doesn't show that they're right.", "quantities": [{"quantity": "the electron barrier at the top electrode, with the polarisation pointing towards it, with HSE06's band edges, in eV", "methods_and_checks": ["Each is a shorted, periodic stack at 0 K, relaxed in r²SCAN+rVV10 in VASP from one domain, with interfaces that the learned potential PET-MAD proposed. The other methods are single points on that structure. The electrodes are strained onto the film, by amounts and in cells that can differ between members. An alloy is one ordered arrangement. A stack with an electrode of pure Fe, Co or Ni has collinear spin, and any other has no spin, even if it's magnetic. A barrier is the distance from the Fermi level to the film's band edge, extrapolated to its outermost cations along the straight line of the electrostatic potential at its middle's atoms, whose slope is the field. In a polar (001) fluorite that line is fitted with a tail from each face, which falls to 31% a plane, so its field is the one that the middle would have without the faces' distortions. The values with HSE06's edges are r²SCAN+rVV10's, moved by HSE06's shift of the edge in the film's bulk, so for one bulk their changes are r²SCAN+rVV10's own. These ideal interfaces miss our marks against measured ones, which are rough, oxidised and full of defects. Our 52 barriers with HSE06's edges are a mean of 0.6 eV (28%) off, counting three that we couldn't calculate as wholly wrong, and their changes between electrodes 0.47 eV (94%), with 71% of signs right. In GaN the Fermi level always came out too near the valence band, by up to 1.2 eV. In our own tests, HSE06 in the whole stack differed from its edges alone by a mean of 0.15 eV, and by up to 0.7 (25%). An electrode twice as thick moved two stacks' barriers by up to 0.07 eV (3%), and Quantum ESPRESSO matched VASP's PBEsol barriers to a mean of 0.01 eV (under 1%). Faces of nearly the same energy can have very different barriers, and the search can miss a lower one. Between HfO₂, Hf₀.₅Zr₀.₅O₂ and ZrO₂ on one electrode, beyond the usual shift between those films, 30% of the barriers differed by over 0.25 eV (14% of their mean), and the worst by 2.5 eV, which can reverse the change on switching. So such a difference may come from the face that was found, and not from the film or electrode."], "members": [{"member": "ending in BaO", "note": "It has doubts on the k-mesh and spin. ", "HSE06's edges on r²SCAN+rVV10's line-up": 0.18}, {"member": "ending in TiO₂", "HSE06's edges on r²SCAN+rVV10's line-up": 0.34}]}, {"quantity": "the electron barrier at the top electrode, with the polarisation pointing towards it, in eV", "methods_and_checks": ["Each is a shorted, periodic stack at 0 K, relaxed in r²SCAN+rVV10 in VASP from one domain, with interfaces that the learned potential PET-MAD proposed. The other methods are single points on that structure. The electrodes are strained onto the film, by amounts and in cells that can differ between members. An alloy is one ordered arrangement. A stack with an electrode of pure Fe, Co or Ni has collinear spin, and any other has no spin, even if it's magnetic. A barrier is the distance from the Fermi level to the film's band edge, extrapolated to its outermost cations along the straight line of the electrostatic potential at its middle's atoms, whose slope is the field. In a polar (001) fluorite that line is fitted with a tail from each face, which falls to 31% a plane, so its field is the one that the middle would have without the faces' distortions. These ideal interfaces miss our marks against measured ones, which are rough, oxidised and full of defects. Our 52 barriers with HSE06's edges are a mean of 0.6 eV (28%) off, counting three that we couldn't calculate as wholly wrong, and their changes between electrodes 0.47 eV (94%), with 71% of signs right. In GaN the Fermi level always came out too near the valence band, by up to 1.2 eV. In our own tests, HSE06 in the whole stack differed from its edges alone by a mean of 0.15 eV, and by up to 0.7 (25%). An electrode twice as thick moved two stacks' barriers by up to 0.07 eV (3%), and Quantum ESPRESSO matched VASP's PBEsol barriers to a mean of 0.01 eV (under 1%). Faces of nearly the same energy can have very different barriers, and the search can miss a lower one. Between HfO₂, Hf₀.₅Zr₀.₅O₂ and ZrO₂ on one electrode, beyond the usual shift between those films, 30% of the barriers differed by over 0.25 eV (14% of their mean), and the worst by 2.5 eV, which can reverse the change on switching. So such a difference may come from the face that was found, and not from the film or electrode."], "members": [{"member": "ending in BaO", "note": "It has doubts on the k-mesh and spin. ", "r²SCAN+rVV10": -0.22, "PBEsol": -0.2, "LDA": -0.21, "RPBE": -0.2}, {"member": "ending in TiO₂", "r²SCAN+rVV10": -0.06, "PBEsol": -0.15, "LDA": -0.17, "RPBE": -0.14}], "agreement": {"margin": 0.05, "all methods": {"on_each_member's_sign": {"agree": 2, "disagree": 0}, "on_each_pair's_order": {"agree": 0, "disagree": 0, "too_close_to_tell": 1}}, "PBEsol against r²SCAN+rVV10": {"on_each_member's_sign": {"agree": 2, "disagree": 0}, "on_each_pair's_order": {"agree": 0, "disagree": 0, "too_close_to_tell": 1}, "mean_difference": -0.035, "mean_absolute_difference_as_percent_of_the_mean_size": 39.3, "mean_absolute_difference_in_changes_between_members_as_percent_of_their_mean_size": 68.7}, "LDA against r²SCAN+rVV10": {"on_each_member's_sign": {"agree": 2, "disagree": 0}, "on_each_pair's_order": {"agree": 0, "disagree": 0, "too_close_to_tell": 1}, "mean_difference": -0.05, "mean_absolute_difference_as_percent_of_the_mean_size": 42.9, "mean_absolute_difference_in_changes_between_members_as_percent_of_their_mean_size": 75.0}, "RPBE against r²SCAN+rVV10": {"on_each_member's_sign": {"agree": 2, "disagree": 0}, "on_each_pair's_order": {"agree": 1, "disagree": 0}, "mean_difference": -0.03, "mean_absolute_difference_as_percent_of_the_mean_size": 35.7, "mean_absolute_difference_in_changes_between_members_as_percent_of_their_mean_size": 62.5}}}, {"quantity": "the electron barrier at the top electrode, with the polarisation pointing away from it, with HSE06's band edges, in eV", "methods_and_checks": ["Each is a shorted, periodic stack at 0 K, relaxed in r²SCAN+rVV10 in VASP from one domain, with interfaces that the learned potential PET-MAD proposed. The other methods are single points on that structure. The electrodes are strained onto the film, by amounts and in cells that can differ between members. An alloy is one ordered arrangement. A stack with an electrode of pure Fe, Co or Ni has collinear spin, and any other has no spin, even if it's magnetic. A barrier is the distance from the Fermi level to the film's band edge, extrapolated to its outermost cations along the straight line of the electrostatic potential at its middle's atoms, whose slope is the field. In a polar (001) fluorite that line is fitted with a tail from each face, which falls to 31% a plane, so its field is the one that the middle would have without the faces' distortions. The values with HSE06's edges are r²SCAN+rVV10's, moved by HSE06's shift of the edge in the film's bulk, so for one bulk their changes are r²SCAN+rVV10's own. These ideal interfaces miss our marks against measured ones, which are rough, oxidised and full of defects. Our 52 barriers with HSE06's edges are a mean of 0.6 eV (28%) off, counting three that we couldn't calculate as wholly wrong, and their changes between electrodes 0.47 eV (94%), with 71% of signs right. In GaN the Fermi level always came out too near the valence band, by up to 1.2 eV. In our own tests, HSE06 in the whole stack differed from its edges alone by a mean of 0.15 eV, and by up to 0.7 (25%). An electrode twice as thick moved two stacks' barriers by up to 0.07 eV (3%), and Quantum ESPRESSO matched VASP's PBEsol barriers to a mean of 0.01 eV (under 1%). Faces of nearly the same energy can have very different barriers, and the search can miss a lower one. Between HfO₂, Hf₀.₅Zr₀.₅O₂ and ZrO₂ on one electrode, beyond the usual shift between those films, 30% of the barriers differed by over 0.25 eV (14% of their mean), and the worst by 2.5 eV, which can reverse the change on switching. So such a difference may come from the face that was found, and not from the film or electrode."], "members": [{"member": "ending in BaO", "note": "It has doubts on the k-mesh and spin. ", "HSE06's edges on r²SCAN+rVV10's line-up": 0.94}, {"member": "ending in TiO₂", "HSE06's edges on r²SCAN+rVV10's line-up": 0.93}]}, {"quantity": "the electron barrier at the top electrode, with the polarisation pointing away from it, in eV", "methods_and_checks": ["Each is a shorted, periodic stack at 0 K, relaxed in r²SCAN+rVV10 in VASP from one domain, with interfaces that the learned potential PET-MAD proposed. The other methods are single points on that structure. The electrodes are strained onto the film, by amounts and in cells that can differ between members. An alloy is one ordered arrangement. A stack with an electrode of pure Fe, Co or Ni has collinear spin, and any other has no spin, even if it's magnetic. A barrier is the distance from the Fermi level to the film's band edge, extrapolated to its outermost cations along the straight line of the electrostatic potential at its middle's atoms, whose slope is the field. In a polar (001) fluorite that line is fitted with a tail from each face, which falls to 31% a plane, so its field is the one that the middle would have without the faces' distortions. These ideal interfaces miss our marks against measured ones, which are rough, oxidised and full of defects. Our 52 barriers with HSE06's edges are a mean of 0.6 eV (28%) off, counting three that we couldn't calculate as wholly wrong, and their changes between electrodes 0.47 eV (94%), with 71% of signs right. In GaN the Fermi level always came out too near the valence band, by up to 1.2 eV. In our own tests, HSE06 in the whole stack differed from its edges alone by a mean of 0.15 eV, and by up to 0.7 (25%). An electrode twice as thick moved two stacks' barriers by up to 0.07 eV (3%), and Quantum ESPRESSO matched VASP's PBEsol barriers to a mean of 0.01 eV (under 1%). Faces of nearly the same energy can have very different barriers, and the search can miss a lower one. Between HfO₂, Hf₀.₅Zr₀.₅O₂ and ZrO₂ on one electrode, beyond the usual shift between those films, 30% of the barriers differed by over 0.25 eV (14% of their mean), and the worst by 2.5 eV, which can reverse the change on switching. So such a difference may come from the face that was found, and not from the film or electrode."], "members": [{"member": "ending in BaO", "note": "It has doubts on the k-mesh and spin. ", "r²SCAN+rVV10": 0.55, "PBEsol": 0.41, "LDA": 0.37, "RPBE": 0.46}, {"member": "ending in TiO₂", "r²SCAN+rVV10": 0.54, "PBEsol": 0.44, "LDA": 0.41, "RPBE": 0.46}], "agreement": {"margin": 0.05, "all methods": {"on_each_member's_sign": {"agree": 2, "disagree": 0}, "on_each_pair's_order": {"agree": 0, "disagree": 0, "too_close_to_tell": 1}}, "PBEsol against r²SCAN+rVV10": {"on_each_member's_sign": {"agree": 2, "disagree": 0}, "on_each_pair's_order": {"agree": 0, "disagree": 0, "too_close_to_tell": 1}, "mean_difference": -0.12, "mean_absolute_difference_as_percent_of_the_mean_size": 22.0, "mean_absolute_difference_in_changes_between_members_as_percent_of_their_mean_size": null}, "LDA against r²SCAN+rVV10": {"on_each_member's_sign": {"agree": 2, "disagree": 0}, "on_each_pair's_order": {"agree": 0, "disagree": 0, "too_close_to_tell": 1}, "mean_difference": -0.155, "mean_absolute_difference_as_percent_of_the_mean_size": 28.4, "mean_absolute_difference_in_changes_between_members_as_percent_of_their_mean_size": null}, "RPBE against r²SCAN+rVV10": {"on_each_member's_sign": {"agree": 2, "disagree": 0}, "on_each_pair's_order": {"agree": 0, "disagree": 0, "too_close_to_tell": 1}, "mean_difference": -0.085, "mean_absolute_difference_as_percent_of_the_mean_size": 15.6, "mean_absolute_difference_in_changes_between_members_as_percent_of_their_mean_size": null}}}, {"quantity": "the upward polarisation in the film's middle, as a share of the bulk's at the same strain, after relaxing from the upward state", "methods_and_checks": ["Each is a shorted, periodic stack at 0 K, relaxed in r²SCAN+rVV10 in VASP from one domain, with interfaces that the learned potential PET-MAD proposed. The other methods are single points on that structure. The electrodes are strained onto the film, by amounts and in cells that can differ between members. An alloy is one ordered arrangement. A stack with an electrode of pure Fe, Co or Ni has collinear spin, and any other has no spin, even if it's magnetic. The barriers' changes on switching also miss our mark. Eight are a mean of 0.7 eV (130%) from measured ones, which is worse than guessing no change. SrRuO₃'s screening length on BaTiO₃ is 2.1 and 3.4 times two measured ones. An electrode twice as thick moved two stacks' changes by 0.05 eV (14 and 10%). Faces of nearly the same energy can have very different barriers, and the search can miss a lower one. Between HfO₂, Hf₀.₅Zr₀.₅O₂ and ZrO₂ on one electrode, beyond the usual shift between those films, 30% of the barriers differed by over 0.25 eV (14% of their mean), and the worst by 2.5 eV, which can reverse the change on switching. So such a difference may come from the face that was found, and not from the film or electrode."], "members": [{"member": "ending in BaO", "note": "It has doubts on the k-mesh and spin. ", "r²SCAN+rVV10": 0.75}, {"member": "ending in TiO₂", "r²SCAN+rVV10": 0.83}]}, {"quantity": "the top electrode's electron barrier with the polarisation pointing away from it, less that with it pointing towards it, in eV", "methods_and_checks": ["Each is a shorted, periodic stack at 0 K, relaxed in r²SCAN+rVV10 in VASP from one domain, with interfaces that the learned potential PET-MAD proposed. The other methods are single points on that structure. The electrodes are strained onto the film, by amounts and in cells that can differ between members. An alloy is one ordered arrangement. A stack with an electrode of pure Fe, Co or Ni has collinear spin, and any other has no spin, even if it's magnetic. A barrier is the distance from the Fermi level to the film's band edge, extrapolated to its outermost cations along the straight line of the electrostatic potential at its middle's atoms, whose slope is the field. In a polar (001) fluorite that line is fitted with a tail from each face, which falls to 31% a plane, so its field is the one that the middle would have without the faces' distortions. A cubic electrode on a perovskite starts from one registry in both polarities, and otherwise each polarity has its own lowest interfaces. A change in their bonding can outweigh the imperfect screening, and reverse the sign. The barriers' changes on switching also miss our mark. Eight are a mean of 0.7 eV (130%) from measured ones, which is worse than guessing no change. SrRuO₃'s screening length on BaTiO₃ is 2.1 and 3.4 times two measured ones. An electrode twice as thick moved two stacks' changes by 0.05 eV (14 and 10%). Faces of nearly the same energy can have very different barriers, and the search can miss a lower one. Between HfO₂, Hf₀.₅Zr₀.₅O₂ and ZrO₂ on one electrode, beyond the usual shift between those films, 30% of the barriers differed by over 0.25 eV (14% of their mean), and the worst by 2.5 eV, which can reverse the change on switching. So such a difference may come from the face that was found, and not from the film or electrode."]}, {"quantity": "the top electrode's effective screening length, in Å", "methods_and_checks": ["Each is a shorted, periodic stack at 0 K, relaxed in r²SCAN+rVV10 in VASP from one domain, with interfaces that the learned potential PET-MAD proposed. The other methods are single points on that structure. The electrodes are strained onto the film, by amounts and in cells that can differ between members. An alloy is one ordered arrangement. A stack with an electrode of pure Fe, Co or Ni has collinear spin, and any other has no spin, even if it's magnetic. A barrier is the distance from the Fermi level to the film's band edge, extrapolated to its outermost cations along the straight line of the electrostatic potential at its middle's atoms, whose slope is the field. In a polar (001) fluorite that line is fitted with a tail from each face, which falls to 31% a plane, so its field is the one that the middle would have without the faces' distortions. The effective screening length is ε₀ times the barrier's change on switching, over the displacement field's. A cubic electrode on a perovskite starts from one registry in both polarities, and otherwise each polarity has its own lowest interfaces. A change in their bonding can outweigh the imperfect screening, and reverse the sign. The barriers' changes on switching also miss our mark. Eight are a mean of 0.7 eV (130%) from measured ones, which is worse than guessing no change. SrRuO₃'s screening length on BaTiO₃ is 2.1 and 3.4 times two measured ones. An electrode twice as thick moved two stacks' changes by 0.05 eV (14 and 10%). Faces of nearly the same energy can have very different barriers, and the search can miss a lower one. Between HfO₂, Hf₀.₅Zr₀.₅O₂ and ZrO₂ on one electrode, beyond the usual shift between those films, 30% of the barriers differed by over 0.25 eV (14% of their mean), and the worst by 2.5 eV, which can reverse the change on switching. So such a difference may come from the face that was found, and not from the film or electrode."]}, {"quantity": "the field along the polarisation, in MV/cm", "methods_and_checks": ["Each is a shorted, periodic stack at 0 K, relaxed in r²SCAN+rVV10 in VASP from one domain, with interfaces that the learned potential PET-MAD proposed. The other methods are single points on that structure. The electrodes are strained onto the film, by amounts and in cells that can differ between members. An alloy is one ordered arrangement. A stack with an electrode of pure Fe, Co or Ni has collinear spin, and any other has no spin, even if it's magnetic. A barrier is the distance from the Fermi level to the film's band edge, extrapolated to its outermost cations along the straight line of the electrostatic potential at its middle's atoms, whose slope is the field. In a polar (001) fluorite that line is fitted with a tail from each face, which falls to 31% a plane, so its field is the one that the middle would have without the faces' distortions. A cubic electrode on a perovskite starts from one registry in both polarities, and otherwise each polarity has its own lowest interfaces. A change in their bonding can outweigh the imperfect screening, and reverse the sign. The barriers' changes on switching also miss our mark. Eight are a mean of 0.7 eV (130%) from measured ones, which is worse than guessing no change. SrRuO₃'s screening length on BaTiO₃ is 2.1 and 3.4 times two measured ones. An electrode twice as thick moved two stacks' changes by 0.05 eV (14 and 10%). Faces of nearly the same energy can have very different barriers, and the search can miss a lower one. Between HfO₂, Hf₀.₅Zr₀.₅O₂ and ZrO₂ on one electrode, beyond the usual shift between those films, 30% of the barriers differed by over 0.25 eV (14% of their mean), and the worst by 2.5 eV, which can reverse the change on switching. So such a difference may come from the face that was found, and not from the film or electrode."]}, {"quantity": "the electron barrier with the polarisation pointing away from the electrode, where HSE06 was also run in the whole stack, in eV", "methods_and_checks": ["Each is a shorted, periodic stack at 0 K, relaxed in r²SCAN+rVV10 in VASP from one domain, with interfaces that the learned potential PET-MAD proposed. The other methods are single points on that structure. The electrodes are strained onto the film, by amounts and in cells that can differ between members. An alloy is one ordered arrangement. A stack with an electrode of pure Fe, Co or Ni has collinear spin, and any other has no spin, even if it's magnetic. A barrier is the distance from the Fermi level to the film's band edge, extrapolated to its outermost cations along the straight line of the electrostatic potential at its middle's atoms, whose slope is the field. In a polar (001) fluorite that line is fitted with a tail from each face, which falls to 31% a plane, so its field is the one that the middle would have without the faces' distortions. The values with HSE06's edges are r²SCAN+rVV10's, moved by HSE06's shift of the edge in the film's bulk, so for one bulk their changes are r²SCAN+rVV10's own. These ideal interfaces miss our marks against measured ones, which are rough, oxidised and full of defects. Our 52 barriers with HSE06's edges are a mean of 0.6 eV (28%) off, counting three that we couldn't calculate as wholly wrong, and their changes between electrodes 0.47 eV (94%), with 71% of signs right. In GaN the Fermi level always came out too near the valence band, by up to 1.2 eV. In our own tests, HSE06 in the whole stack differed from its edges alone by a mean of 0.15 eV, and by up to 0.7 (25%). An electrode twice as thick moved two stacks' barriers by up to 0.07 eV (3%), and Quantum ESPRESSO matched VASP's PBEsol barriers to a mean of 0.01 eV (under 1%). Faces of nearly the same energy can have very different barriers, and the search can miss a lower one. Between HfO₂, Hf₀.₅Zr₀.₅O₂ and ZrO₂ on one electrode, beyond the usual shift between those films, 30% of the barriers differed by over 0.25 eV (14% of their mean), and the worst by 2.5 eV, which can reverse the change on switching. So such a difference may come from the face that was found, and not from the film or electrode."], "members": [{"member": "ending in BaO", "note": "It has doubts on the k-mesh and spin. ", "HSE06's edges on r²SCAN+rVV10's line-up": 0.94, "HSE06 in the whole stack": 1.03}, {"member": "ending in TiO₂", "HSE06's edges on r²SCAN+rVV10's line-up": 0.93, "HSE06 in the whole stack": 1.09}], "agreement": {"margin": 0.05, "HSE06 in the whole stack against HSE06's edges on r²SCAN+rVV10's line-up": {"on_each_member's_sign": {"agree": 2, "disagree": 0}, "on_each_pair's_order": {"agree": 0, "disagree": 0, "too_close_to_tell": 1}, "mean_difference": 0.125, "mean_absolute_difference_as_percent_of_the_mean_size": 13.4, "mean_absolute_difference_in_changes_between_members_as_percent_of_their_mean_size": null}}}, {"quantity": "the electron barrier with the polarisation pointing towards the electrode, where HSE06 was also run in the whole stack, in eV", "methods_and_checks": ["Each is a shorted, periodic stack at 0 K, relaxed in r²SCAN+rVV10 in VASP from one domain, with interfaces that the learned potential PET-MAD proposed. The other methods are single points on that structure. The electrodes are strained onto the film, by amounts and in cells that can differ between members. An alloy is one ordered arrangement. A stack with an electrode of pure Fe, Co or Ni has collinear spin, and any other has no spin, even if it's magnetic. A barrier is the distance from the Fermi level to the film's band edge, extrapolated to its outermost cations along the straight line of the electrostatic potential at its middle's atoms, whose slope is the field. In a polar (001) fluorite that line is fitted with a tail from each face, which falls to 31% a plane, so its field is the one that the middle would have without the faces' distortions. The values with HSE06's edges are r²SCAN+rVV10's, moved by HSE06's shift of the edge in the film's bulk, so for one bulk their changes are r²SCAN+rVV10's own. These ideal interfaces miss our marks against measured ones, which are rough, oxidised and full of defects. Our 52 barriers with HSE06's edges are a mean of 0.6 eV (28%) off, counting three that we couldn't calculate as wholly wrong, and their changes between electrodes 0.47 eV (94%), with 71% of signs right. In GaN the Fermi level always came out too near the valence band, by up to 1.2 eV. In our own tests, HSE06 in the whole stack differed from its edges alone by a mean of 0.15 eV, and by up to 0.7 (25%). An electrode twice as thick moved two stacks' barriers by up to 0.07 eV (3%), and Quantum ESPRESSO matched VASP's PBEsol barriers to a mean of 0.01 eV (under 1%). Faces of nearly the same energy can have very different barriers, and the search can miss a lower one. Between HfO₂, Hf₀.₅Zr₀.₅O₂ and ZrO₂ on one electrode, beyond the usual shift between those films, 30% of the barriers differed by over 0.25 eV (14% of their mean), and the worst by 2.5 eV, which can reverse the change on switching. So such a difference may come from the face that was found, and not from the film or electrode."], "members": [{"member": "ending in BaO", "note": "It has doubts on the k-mesh and spin. ", "HSE06's edges on r²SCAN+rVV10's line-up": 0.18, "HSE06 in the whole stack": 0.0}, {"member": "ending in TiO₂", "HSE06's edges on r²SCAN+rVV10's line-up": 0.34, "HSE06 in the whole stack": 0.38}], "agreement": {"margin": 0.05, "HSE06 in the whole stack against HSE06's edges on r²SCAN+rVV10's line-up": {"on_each_member's_sign": {"agree": 1, "disagree": 0, "too_close_to_tell": 1}, "on_each_pair's_order": {"agree": 1, "disagree": 0}, "mean_difference": -0.07, "mean_absolute_difference_as_percent_of_the_mean_size": 42.3, "mean_absolute_difference_in_changes_between_members_as_percent_of_their_mean_size": 137.5}}}]}